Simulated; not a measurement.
{"formula": "MnRh4Zn3", "space_group": "Pmmm", "property": "magnetic ground state among collinear orders", "method": {"name": "r²SCAN", "program": "dft", "known_error": "On metals of V to Ni other than oxides and halides in our tests, it told rightly whether a magnet has a net moment or is an antiferromagnet in 82 of 96, made strong magnets' net moments 14% too large on average, and gave moments to 13 of 22 that have no magnetic order. Its competing phases and elements may have used any of our builds. Put on one zero, their energies agreed within 0.13 meV per atom in nine of ten, but about one magnetic run in fifty ended in another state."}, "notes": ["The moments are spins alone, and a site's is that within a sphere whose radius is about 0.4 of its atom's shortest bond.", "A label such as Rh1 counts that element's sites, in the structure's order.", "The polarisation is averaged over about 0.1 eV.", "Moments that are too large can reverse the polarisation's sign, as they do in iron.", "In our tests r²SCAN made most magnetic metals' net moments too large, a few by over half. A weak moment can be several times too large, and even a large one may not be real."], "caution": "Some of these results are doubtful; see the notes after them.", "values": {"magnetic_order": "ferromagnetic", "kind_of_order_is_decided_in_this_method": true, "net_moment_μB_per_formula_unit": 4.02, "magnetisation_T": 0.44, "site_moments_μB": {"Mn": 3.67, "Rh1": 0.2, "Rh3": 0.06}, "spin_polarisation_at_fermi_level_percent": 31, "list_of_orders": [{"order": "parallel spins", "energy_meV_per_magnetic_atom": 0}, {"order": "spins opposed in none of the Mn–Mn pairs at 3.02 Å, none at 4.22 Å and half at 8.42 Å", "energy_meV_per_magnetic_atom": 8.1}, {"order": "spins opposed in all of the Mn–Mn pairs at 3.02 Å, all at 4.22 Å and all at 8.42 Å", "energy_meV_per_magnetic_atom": 17.6}, {"order": "spins opposed in half of the Mn–Mn pairs at 3.02 Å, all at 4.22 Å and none at 8.42 Å", "energy_meV_per_magnetic_atom": 17.9}]}, "structure": {"cell": {"a": 3.019, "b": 4.215, "c": 8.422}, "sites": [["Mn", "1a", 0, 0, 0], ["Rh", "1f", 0.5, 0.5, 0], ["Rh", "1h", 0.5, 0.5, 0.5], ["Rh", "2s", 0.5, 0, 0.2482], ["Zn", "1c", 0, 0, 0.5], ["Zn", "2r", 0, 0.5, 0.2504]], "relaxed_in": "r²SCAN", "starting_structure": "a calculated one from the Alexandria database"}, "ground_state": {"method": "r²SCAN", "program": "dft", "energy_above_hull_meV_per_atom": 7}, "notes_on_the_results": {"notes": ["By their coarse meshes of k-points, the list's energies can be several meV off.", "This is the lowest state found from 11 collinear starts. The list's distances and energies, per Mn, are from rougher runs with fewer k-points, on the structure relaxed from parallel spins. With the two compared states relaxed and with the full k-points, the best other state of short period (spins opposed in all of the pairs at 3.02 Å, all at 4.22 Å and all at 8.42 Å) lies 19.9 meV per Mn higher. An order that turns over less often, as with two layers up and two down, or unevenly, as with one spin in four, lies closer to parallel spins, at +11.6 meV per Mn with the full k-points, but isn't counted as the best other state. At least one more order whose period is longer than the shortest in its direction lies closer too, and isn't counted either. The list leaves out further states, from +22 up."]}}